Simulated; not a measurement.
{"formula": "Zr6AuBi", "space_group": "Pm-3", "property": "relaxed structure and formation energy", "method": {"name": "r²SCAN", "program": "dft", "known_error": "On alloys and other crystals with few anions or none in our tests, it missed measured formation enthalpies by 0.05 eV per atom and volumes by 1.5% on average. Its competing phases and elements may have used any of our builds. Put on one zero, their energies agreed within 0.13 meV per atom in nine of ten, but about one magnetic run in fifty ended in another state."}, "notes": ["A learned potential took the relaxation's first steps, and DFT finished it. No distortion of lower symmetry was looked for, except any that an order of spins or orbitals brings, so the crystal may be unstable against one.", "The values with spin–orbit coupling rest on a further run, with no atom moved. All the others leave it out.", "The hull is built from a list of measured and predicted phases of these elements, in the same method. Most of those were relaxed by a learned potential and then loosely by DFT, which in a few left the potential's cell as it was.", "In our tests the cohesive energies of 22 transition metals missed by 0.4 eV per atom on average, and a compound carries its elements' errors in proportion.", "Without spin–orbit coupling, which lowers free atoms of Tl, Pb, Bi and Po, the cohesive energy is too high.", "The states at the Fermi level are averaged over about 0.1 eV.", "The formation energy is relative to ω-Zr (lower in r²SCAN than its usual form), fcc Au and rhombohedral Bi.", "Our list of phases has no other structure of this formula, so none was compared."], "values": {"formation_energy_eV_per_atom": -0.331, "energy_above_hull_meV_per_atom": 18, "cohesive_energy_eV_per_atom": 5.31, "band_gap_eV": 0.0, "states_at_fermi_level_per_eV_per_atom": 0.62, "unenhanced_sommerfeld_coefficient_mJ_per_K2_per_mol_of_atoms": 1.45, "density_g_per_cm3": 9.03, "volume_Å3_per_atom": 21.92, "magnetic_order": "none", "formation_energy_with_spin_orbit_eV_per_atom": -0.329, "band_gap_with_spin_orbit_eV": 0.0, "states_at_fermi_level_with_spin_orbit_per_eV_per_atom": 0.63, "dimensions_of_bonding": 3, "is_polar": false, "nearest_neighbours_Å": {"Zr–Zr": 2.71, "Zr–Au": 3.11, "Zr–Bi": 3.15}, "neighbours": {"Zr": "10 Zr (1 at 2.71, 1 at 2.89 and 8 at 3.43 Å), 2 Au at 3.11 Å and 2 Bi at 3.15 Å", "Au": "12 Zr at 3.11 Å [distorted icosahedron]", "Bi": "12 Zr at 3.15 Å [icosahedron]"}, "lowest_mixture_of_other_formulas": [{"formula": "Zr3Au", "space_group": "Pm-3n", "share_of_atoms": 0.5, "formation_energy_eV_per_atom": -0.375, "structure_is_from": "the Materials Project"}, {"formula": "Zr3Bi", "space_group": "I-4", "share_of_atoms": 0.5, "formation_energy_eV_per_atom": -0.324, "structure_is_from": "the Materials Project"}], "energy_above_that_mixture_meV_per_atom": 18}, "structure": {"cell": {"a": 5.597}, "sites": [["Zr", "6f", 0.242, 0, 0.5], ["Au", "1a", 0, 0, 0], ["Bi", "1b", 0.5, 0.5, 0.5]], "relaxed_in": "r²SCAN", "before_relaxation": {"source": "a calculated one from the Alexandria database", "space_group": "Pm-3", "cell": {"a": 5.616}, "sites": [["Zr", "6f", 0.2428, 0, 0.5], ["Au", "1a", 0, 0, 0], ["Bi", "1b", 0.5, 0.5, 0.5]]}}, "notes_on_the_results": {"notes": ["The relaxed crystal is itself among the listed phases, one from Alexandria.", "No lower state came from starting with parallel spins."]}, "run_times": {"relaxation_and_ground_state": ["The learned potential PET-MAD, first guess at the structure, which DFT may not use (8 atoms): 12 s on 4 vCPUs (AMD EPYC).", "r²SCAN single point, 5 runs (8 atoms): from 7 s (250 k-points, light settings) to 10 s (250 k-points, spin-polarised, light settings) on 4 vCPUs (AMD EPYC), summing to 42 s.", "r²SCAN relaxation (8 atoms, 250 k-points, 5 steps): 13 s on 4 vCPUs (AMD EPYC).", "r²SCAN single point with band energies (8 atoms, 250 k-points, bands at 98 k-points): 18 s on 4 vCPUs (AMD EPYC).", "r²SCAN single point with density of states (8 atoms, 108 k-points, 864-point k-mesh for the density of states): 14 s on 4 vCPUs (AMD EPYC).", "r²SCAN+SOC single point with density of states (8 atoms, 108 k-points, 864-point k-mesh for the density of states): 13 s on 16 vCPUs (AMD EPYC).", "Together these used 10 vCPU-minutes."]}}